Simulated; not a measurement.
{"formula": "Ce4PaO10", "space_group": "I4/m", "property": "relaxed structure and formation energy", "method": {"name": "r²SCAN", "program": "dft", "known_error": "On compounds of Pa to Cm in our tests, with or without rVV10, it missed over 50 measured formation enthalpies by 0.07 to 0.08 eV per atom and 147 volumes by 2.2% on average. Its competing phases and elements may have used any of our builds. Put on one zero, their energies agreed within 0.13 meV per atom in nine of ten, but about one magnetic run in fifty ended in another state."}, "notes": ["A learned potential took the relaxation's first steps, and DFT finished it. No distortion of lower symmetry was looked for, except any that an order of spins or orbitals brings, so the crystal may be unstable against one.", "The values with spin–orbit coupling rest on a further run, with no atom moved and the spins started along c. All the others leave it out. With Pa to Cm we haven't tested the coupling's effect on the formation energy against measurement, and it can differ much between functionals and between programs.", "The hull is built from a list of measured and predicted phases of these elements, in the same method. Most of those were relaxed by a learned potential and then loosely by DFT, which in a few left the potential's cell as it was.", "In our tests the cohesive energies of Th to Cm missed by up to 1 eV per atom.", "The states at the Fermi level are averaged over about 0.1 eV.", "A label such as O1 counts that element's sites, in the structure's order.", "The formation energy is relative to fcc Ce, tetragonal Pa and O₂ molecules.", "Few compounds of Pa have been made, so a missing competing phase is likelier than usual.", "r²SCAN leaves the 4f electron of trivalent Ce at the Fermi level, which can make an insulator a metal. A partly filled 4f shell has several states in r²SCAN, and a calculation can end in one that is up to 0.1 eV per atom above the lowest.", "Protactinium has no stable isotope, so this crystal is radioactive.", "Without a U, r²SCAN can turn an insulating oxide or halide with moments into a metal.", "r²SCAN can give a metal moments that are too large, or that the real one lacks, and can choose the wrong order."], "caution": "Some of these results are doubtful; see the notes after them.", "values": {"formation_energy_eV_per_atom": -3.841, "energy_above_hull_meV_per_atom": 0, "cohesive_energy_eV_per_atom": 7.22, "band_gap_eV": 0.0, "states_at_fermi_level_per_eV_per_atom": 0.72, "unenhanced_sommerfeld_coefficient_mJ_per_K2_per_mol_of_atoms": 1.71, "density_g_per_cm3": 7.8, "volume_Å3_per_atom": 13.5, "magnetic_order": "ferromagnetic", "kind_of_order_is_decided_in_this_method": false, "net_moment_μB_per_formula_unit": 1.0, "formation_energy_with_spin_orbit_eV_per_atom": -3.853, "band_gap_with_spin_orbit_eV": 0.0, "states_at_fermi_level_with_spin_orbit_per_eV_per_atom": 0.82, "dimensions_of_bonding": 3, "is_polar": false, "nearest_neighbours_Å": {"Pa–O": 2.3, "Ce–O": 2.35}, "neighbours": {"Ce": "8 O (2 at 2.35, 4 at 2.38 and 2 at 2.39 Å) [CeO₈ cube]", "Pa": "8 O at 2.30 Å [PaO₈ cube]", "O1": "4 Ce at 2.35 Å", "O2": "1 Pa at 2.30 Å and 3 Ce (2 at 2.38 and 1 at 2.39 Å)"}, "shortest_distances_of_other_pairs_Å": {"Ce–Ce": 3.83, "Ce–Pa": 3.86}, "lowest_mixture_of_other_formulas": [{"formula": "Ce3PaO8", "space_group": "Pm-3m", "share_of_atoms": 0.8, "formation_energy_eV_per_atom": -3.87, "structure_is_from": "Alexandria"}, {"formula": "CeO2", "space_group": "Fm-3m", "share_of_atoms": 0.2, "formation_energy_eV_per_atom": -3.718, "structure_is_from": "the Materials Project"}], "energy_above_that_mixture_meV_per_atom": -1}, "structure": {"cell": {"a": 8.617, "c": 5.453}, "sites": [["Ce", "8h", 0.1989, 0.401, 0], ["Pa", "2a", 0, 0, 0], ["O", "4d", 0, 0.5, 0.25], ["O", "16i", 0.0985, 0.1943, 0.2435]], "relaxed_in": "r²SCAN", "before_relaxation": {"source": "a calculated one from the Alexandria database", "space_group": "I4/m", "cell": {"a": 8.651, "c": 5.473}, "sites": [["Ce", "8h", 0.1989, 0.4008, 0], ["Pa", "2a", 0, 0, 0], ["O", "4d", 0, 0.5, 0.25], ["O", "16i", 0.0986, 0.1942, 0.2435]]}}, "notes_on_the_results": {"notes": ["Through its 8 O, Ce shares edges with 9 Ce and 3 Pa. Through its 8 O, Pa shares edges with 12 Ce.", "Another structure of this formula, one built by analogy in space group C2/m, lies 1 meV per atom below the crystal, which counts as a tie, and has nearly the same volume.", "The magnetic order is undecided, since the lowest states are too close to rank with confidence.", "Its Fermi level lies about 0.1 eV above a gap of about 2.3 eV, with 1 electron between them for every 15 atoms."]}, "run_times": {"relaxation_and_ground_state": ["The learned potential PET-MAD, first guess at the structure, which DFT may not use (15 atoms): 14 s on 4 vCPUs (AMD EPYC).", "r²SCAN single point, 3 runs (15 atoms): from 11 s (96 k-points, light settings) to 20 s (45 k-points, spin-polarised) on 4 vCPUs (Intel Xeon), summing to 50 s.", "r²SCAN single point, 8 runs (spin-polarised): from 10 s (15 atoms, 192 k-points, light settings) to 12 min (60 atoms, 192 k-points) on 16 vCPUs (Intel Xeon), summing to 17 min.", "r²SCAN relaxation, 2 runs (spin-polarised, 5 steps): 19 s (15 atoms, 180 k-points) and 30 min (60 atoms, 192 k-points) on 16 vCPUs (Intel Xeon).", "r²SCAN single point, 4 runs (spin-polarised, light settings): from 28 s to 79 s (both of those: 30 atoms, 48 k-points) on 16 vCPUs (Intel Xeon), summing to 3.7 min.", "r²SCAN single point with band energies, 3 runs (15 atoms, 768 k-points, spin-polarised): from 46 s (bands at 191 k-points) to 77 s (bands at 62 k-points) on 16 vCPUs (Intel Xeon), summing to 2.9 min.", "r²SCAN single point with density of states (15 atoms, 6×6×6 k-mesh, 12×12×12 k-mesh for the density of states, spin-polarised): 35 s on 16 vCPUs (Intel Xeon).", "r²SCAN+SOC single point with density of states (15 atoms, 6×6×6 k-mesh, 12×12×12 k-mesh for the density of states): 2.6 min on 16 vCPUs (Intel Xeon).", "Together these used 15 vCPU-hours."]}}